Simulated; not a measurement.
{"formula": "NiSb(PO4)2", "space_group": "P2_1/m", "property": "relaxed structure and formation energy", "method": {"name": "r²SCAN+U (U = 2.4 eV on Ni)", "program": "dft", "known_error": "On oxides and halides with a U in our tests, it missed measured formation enthalpies by 0.03 eV per atom and volumes by 1% on average. Its competing phases and elements may have used any of our builds. Put on one zero, their energies agreed within 0.13 meV per atom in nine of ten, but about one magnetic run in fifty ended in another state."}, "notes": ["A learned potential took the relaxation's first steps, and DFT finished it. No distortion of lower symmetry was looked for, except any that an order of spins or orbitals brings, so the crystal may be unstable against one.", "The values with spin–orbit coupling rest on a further run, with no atom moved and the spins started along c. All the others leave it out.", "The hull is built from a list of measured and predicted phases of these elements, in the same method. Most of those were relaxed by a learned potential and then loosely by DFT, which in a few left the potential's cell as it was.", "The energies of the metals with a U, and of O₂, F₂ and Cl₂, each have a shift that is fitted to measured formation enthalpies.", "A label such as P1 counts that element's sites, in the structure's order.", "The formation energy is relative to Ni's fitted energy, rhombohedral Sb, black P (measured enthalpies usually start from red P or else from white P, which lies higher) and O₂'s fitted energy.", "Its gap is called direct or indirect in the zone of the magnetic cell, which is twice as large as the crystal's primitive cell and folds its bands.", "In our tests on oxides of divalent Mn or Ni, the gap in r²SCAN with a U was mostly too narrow, by up to 1.8 eV.", "r²SCAN+U can choose the wrong magnetic order, or give one to a crystal that really has none."], "caution": "Some of these results are doubtful; see the notes after them.", "structure": {"cell": {"a": 4.794, "b": 6.113, "c": 9.815, "beta": 93.14}, "sites": [["Ni", "2e", 0.0892, 0.25, 0.2261], ["Sb", "2e", 0.4214, 0.25, 0.714], ["P", "2e", 0.6506, 0.25, 0.4112], ["P", "2e", 0.8763, 0.25, 0.9106], ["O", "2e", 0.1883, 0.25, 0.882], ["O", "2e", 0.3372, 0.25, 0.392], ["O", "2e", 0.7348, 0.25, 0.5646], ["O", "2e", 0.8418, 0.25, 0.0607], ["O", "4f", 0.282, 0.5552, 0.1668], ["O", "4f", 0.209, 0.5553, 0.6627]], "relaxed_in": "r²SCAN+U (U = 2.4 eV on Ni)", "before_relaxation": {"source": "a calculated one from the Materials Project", "space_group": "P2_1/m", "cell": {"a": 4.94, "b": 6.148, "c": 10.152, "beta": 91.59}, "sites": [["Ni", "2e", 0.0584, 0.25, 0.2233], ["Sb", "2e", 0.4558, 0.25, 0.7217], ["P", "2e", 0.6081, 0.25, 0.4009], ["P", "2e", 0.9029, 0.25, 0.909], ["O", "2e", 0.2114, 0.25, 0.8854], ["O", "2e", 0.3041, 0.25, 0.3812], ["O", "2e", 0.6944, 0.25, 0.549], ["O", "2e", 0.8497, 0.25, 0.0542], ["O", "4f", 0.2444, 0.5548, 0.1681], ["O", "4f", 0.2469, 0.5524, 0.6687]]}}, "values": {"formation_energy_eV_per_atom": -1.972, "energy_above_hull_meV_per_atom": 118, "band_gap_eV": 0.33, "gap_is_direct": false, "least_direct_gap_eV": 0.41, "density_g_per_cm3": 4.28, "volume_Å3_per_atom": 11.97, "magnetic_order": "antiferromagnetic", "kind_of_order_is_decided_in_this_method": true, "net_moment_μB_per_formula_unit": 0.0, "formation_energy_with_spin_orbit_eV_per_atom": -1.968, "band_gap_with_spin_orbit_eV": 0.33, "dimensions_of_bonding": 3, "is_polar": false, "nearest_neighbours_Å": {"P–O": 1.49, "Ni–O": 1.96, "Sb–O": 2.04}, "neighbours": {"Ni": "6 O (2 at 1.96, 2 at 2.18 and 2 at 2.20 Å) [NiO₆ octahedron, uneven bonds, angles 66 to 118°]", "Sb": "6 O at 2.04 to 2.17 Å [SbO₆ octahedron, angles 67 to 118°]", "P1 and P2": "4 O at 1.49 to 1.58 Å", "O1 and O3": "1 P at 1.54 Å and 1 Sb at 2.04 to 2.16 Å (P–O–Sb 121 to 137°)", "O2 and O4": "1 P at 1.49 to 1.50 Å and 1 Ni at 1.96 Å (P–O–Ni 131 to 136°)", "O5 and O6": "1 P at 1.57 to 1.58 Å, 1 Sb at 2.15 to 2.17 Å and 1 Ni at 2.18 to 2.20 Å"}, "shortest_distances_of_other_pairs_Å": {"Ni–Sb": 3.88}, "lowest_mixture_of_other_formulas": [{"formula": "Ni2P2O7", "space_group": "P2_1/c", "share_of_atoms": 0.458, "formation_energy_eV_per_atom": -2.1, "structure_is_from": "the Materials Project"}, {"formula": "SbO(PO4)", "space_group": "C2/c", "share_of_atoms": 0.292, "formation_energy_eV_per_atom": -2.045, "structure_is_from": "the Materials Project"}, {"formula": "SbPO4", "space_group": "P2_1/m", "share_of_atoms": 0.25, "formation_energy_eV_per_atom": -2.124, "structure_is_from": "the Materials Project"}], "energy_above_that_mixture_meV_per_atom": 118}, "notes_on_the_results": {"notes": ["Through its 6 O, Ni shares an edge with 1 P, and corners with 4 Sb and 4 P. Through its 6 O, Sb shares an edge with 1 P, and corners with 4 Ni and 4 P. Through its 4 O, P1 shares an edge with 1 Ni, and corners with 1 Ni and 3 Sb. Through its 4 O, P2 shares an edge with 1 Sb, and corners with 3 Ni and 1 Sb.", "No other structure of this formula was found to lie lower.", "In its magnetic order, a distortion strains the crystal by up to 0.2% and shifts atoms by up to 0.03 Å, which is averaged out in the structure that is given.", "Occupations of the d shells' natural orbitals, out of 1 for each spin, with U = 2.4 eV on Ni: Ni, majority 1.00 × 4, 0.99 and minority 1.00 × 3, 0.13, 0.08.", "The electrons with a U may settle in several states, and this is the lowest that a search found in this cell."]}, "run_times": {"relaxation_and_ground_state": ["The learned potential PET-OMat, first guess at the structure, which DFT may not use (24 atoms): 11 s on 4 vCPUs (Intel Xeon).", "r²SCAN+U single point, 2 runs (24 atoms, 36 k-points, spin-polarised): 30 s each on 4 vCPUs (AMD EPYC).", "r²SCAN+U single point, 18 runs: from 9 s (24 atoms, 96 k-points, light settings) to 51 s (24 atoms, 320 k-points, spin-polarised) on 16 vCPUs (AMD EPYC), summing to 7.1 min.", "r²SCAN+U search for the lowest filling of the orbitals (24 atoms, 12 k-points, spin-polarised, light settings): 2.5 min on 4 vCPUs (AMD EPYC).", "r²SCAN+U search for the lowest filling of the orbitals (48 atoms, 6 k-points, spin-polarised, light settings): 25 s on 16 vCPUs (AMD EPYC).", "r²SCAN+U relaxation, 2 runs (spin-polarised): 49 s (24 atoms, 126 k-points, 8 steps) and 50 s (48 atoms, 32 k-points, 6 steps) on 16 vCPUs (AMD EPYC).", "r²SCAN+U single point with band energies, 4 runs (48 atoms, spin-polarised): from 38 s (24 k-points, bands at 16 k-points) to 2.6 min (64 k-points, bands at 100 k-points) on 16 vCPUs (AMD EPYC), summing to 6.8 min.", "r²SCAN+U+SOC single point with band energies (48 atoms, 24 k-points, bands at 16 k-points): 2.1 min on 16 vCPUs (AMD EPYC).", "Together these used 5.1 vCPU-hours."]}}